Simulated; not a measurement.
{"formula": "Ge2Nb2O7", "space_group": "P2_1", "property": "band gap", "method": {"name": "HSE06, without phonons or spin–orbit coupling, but for the values that name the coupling", "program": "dft", "known_error": "In our tests on 25 oxides of early transition metals to which it gave 2 to 4 eV, HSE06 missed the measured gap, mostly an edge of absorption, by 0.4 eV on average, and was usually too wide."}, "notes": ["Coordinates of k are in the reciprocal axes of the conventional cell."], "values": {"band_gap_eV": 2.7, "gap_type": "indirect, but nearly direct", "valence_top_at": "Γ", "conduction_bottom_at": "zone-boundary point k = (0, 0, 0.5)", "least_direct_gap_eV": 2.72, "least_direct_gap_at": "Γ", "band_gap_with_spin_orbit_eV": 2.7}, "structure": {"cell": {"a": 7.908, "b": 5.698, "c": 13.452, "beta": 95.82}, "sites": [["Ge", "2a", 0.0774, 0, 0.0715], ["Ge", "2a", 0.1923, 0.6102, 0.3586], ["Ge", "2a", 0.3247, 0.1286, 0.5958], ["Ge", "2a", 0.3538, 0.5101, 0.9293], ["Nb", "2a", 0.0302, 0.5525, 0.6111], ["Nb", "2a", 0.088, 0.0291, 0.8146], ["Nb", "2a", 0.4249, 0.5402, 0.1739], ["Nb", "2a", 0.4659, 0.0509, 0.3753], ["O", "2a", 0.0007, 0.2704, 0.487], ["O", "2a", 0.0365, 0.7366, 0.7253], ["O", "2a", 0.0373, 0.2161, 0.6887], ["O", "2a", 0.0429, 0.8585, 0.9389], ["O", "2a", 0.117, 0.3212, 0.8929], ["O", "2a", 0.1957, 0.5865, 0.21], ["O", "2a", 0.2236, 0.9557, 0.3818], ["O", "2a", 0.276, 0.4787, 0.6078], ["O", "2a", 0.3141, 0.9937, 0.8087], ["O", "2a", 0.3675, 0.3721, 0.0581], ["O", "2a", 0.4493, 0.2485, 0.2711], ["O", "2a", 0.4638, 0.2357, 0.4909], ["O", "2a", 0.4762, 0.8125, 0.1086], ["O", "2a", 0.4804, 0.725, 0.3167]], "relaxed_in": "r²SCAN", "starting_structure": "a calculated one from the Alexandria database"}, "ground_state": {"method": "r²SCAN", "program": "dft", "energy_above_hull_meV_per_atom": 125, "band_gap_eV": 2.05, "magnetic_order": "none"}, "notes_on_the_results": {"notes": ["At their nearest, the two edges' k-points lie 0.23 Å⁻¹ apart.", "Spin–orbit coupling doesn't change the gap in r²SCAN on this structure, and so is taken not to change HSE06's."]}, "run_times": {"this_property": ["HSE06 single point with band energies (44 atoms, 18 k-points, bands at 6 k-points): 50 s on 32 vCPUs (AMD EPYC).", "r²SCAN+SOC single point with band energies (44 atoms, 18 k-points, with a search for the band edges over many further k-points): 4.5 min on 16 vCPUs (AMD EPYC).", "Together these used 98 vCPU-minutes.", "Of these, the runs added for a study of the band edges with spin–orbit coupling (methods run: r²SCAN+SOC) used 72 vCPU-minutes.", "A calculation may also rest on runs that weren't added for it."]}}